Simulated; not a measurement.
{"formula": "La2Ir2Ge2C", "space_group": "C2/m", "property": "optical response and colour of a metal", "method": {"name": "r²SCAN", "program": "dft", "known_error": "In our tests on 21 metals, its reflectance near 633 nm missed the measured one by 4 percentage points in the median, but by 19 to 28 in copper, TiN and AuAl₂, and in an earlier test by 38 in VN."}, "notes": ["The spectrum is that of independent particles, without local fields or spin–orbit coupling. The free electrons' damping isn't calculated, but taken as 0.1 eV. The transitions between bands are smeared by 0.1 eV, and their lifetimes, which would smooth peaks and dips, are left out.", "A reflectance is a flat surface's at normal incidence, and the colour is that of its mirror reflection in daylight. They and ε are means over polarisations. The film is free-standing and has that mean ε, and the sunlight is AM1.5G. The sphere is far smaller than the wavelength, and a value for a range is a mean over photon energy.", "r²SCAN misplaces the f levels of La, so the transitions from or to them are unreliable.", "The lowest plasmon is taken as the first energy at which ε₁ rises through zero with an ε₂ under 2, or under 5 if that zero is sharp. The strongest peak of energy loss can lie far higher. Over 8 eV ε₁ often grazes zero, so the plasmon can be many eV wide, and another zero could have counted. Its energy hasn't been tested against measurement."], "values": {"unscreened_plasma_energy_of_free_electrons_eV": 3.07, "least_unscreened_plasma_energy_over_polarisations_eV": 2.36, "polarisation_of_plasmon_and_onset": "in the direction in which the crystal conducts best", "lowest_plasmon_eV": 14.95, "interband_onset_eV": null, "reflectance_percent": {"450 nm": 44, "550 nm": 45, "633 nm": 47, "650 nm": 46}, "permittivity_at_633_nm": {"ε1": 6.4, "ε2": 17}, "interband_ε2": {"0.5 eV": 24, "0.75 eV": 19, "1 eV": 18, "1.25 eV": 20, "1.5 eV": 21, "2 eV": 17, "3 eV": 12, "5 eV": 9.7}, "colour_CIELAB": {"L*": 73, "a*": 1, "b*": 2, "C*": 2}, "sunlight_absorbed_by_an_opaque_piece_percent": 52, "daylight_through_a_10_nm_film_percent": 28, "width_of_hyperbolic_range_eV": 0.0, "absorption_of_a_small_sphere_in_water_um2_per_um3": {"400 to 700 nm": 14, "700 to 1350 nm": 5.1}, "mean_interband_ε2_from_800_to_2500_nm": 20}, "structure": {"cell": {"a": 11.458, "b": 4.184, "c": 7.274, "beta": 127.48}, "sites": [["La", "4i", 0.4372, 0, 0.6954], ["Ir", "4i", 0.1868, 0, 0.0695], ["Ge", "4i", 0.1736, 0, 0.7135], ["C", "2a", 0, 0, 0]], "relaxed_in": "r²SCAN", "starting_structure": "a calculated one from the Alexandria database"}, "ground_state": {"method": "r²SCAN", "program": "dft", "energy_above_hull_meV_per_atom": 5, "magnetic_order": "none"}, "notes_on_the_results": {"notes": ["The free electrons' plasma energy is 3.07 eV (3.5 along b, 3.2 nearly perpendicular to the bc plane and 2.4 at 3° from c). The plasmon is given for light polarised in the direction in which the crystal conducts best. That polarisation's ε₁ first rises through zero at 0.80 eV, but with an ε₂ of 14 that is too damped to count as a plasmon. The lowest zero that is sharp, or has little loss, is the plasmon at 14.95 eV.", "Up to 8 eV, the mean ε₂ of the transitions between bands has a local peak of 22 at 1.4 eV. For light polarised in the direction in which the crystal conducts best, the ε₂ of the transitions between bands is already over 1 at 0.3 eV, the lowest energy that is looked at, so no onset is given. A clear window, in which it stays under 1 just above the plasmon, is looked for only where the plasmon lies under 5 eV.", "At 633 nm, by axis, ε is 0.42 + 20i at 18° from a, 8.0 + 13i along b and 11 + 16i at 20° from c. Depending on the polarisation, the reflectance runs from 41 to 54%, a contrast of 13 points.", "The absorption of a small sphere of it in water has no strong, clear peak between 0.5 and 5 eV, but rises to 49 μm² per μm³ by 5 eV. The sphere's plasmon needs ε₁ near −3.5 and a small ε₂.", "From 3.50 eV to 6.50 eV, ε₁ is negative for one polarisation and positive for another, and that is the widest of several such stretches. But to count as hyperbolic it has to be larger in size than ε₂ in both, and no such range is 0.05 eV wide. Within that stretch it comes nearest at 4.16 eV, where ε is −2.8 + 11i at 17° from a and 3.1 + 12i at 20° from c."]}, "run_times": {"this_property": ["r²SCAN single point with independent-particle optics (7 atoms, 450 k-points, 120 bands, k·p interpolation between the k-points): 2.2 min on 4 vCPUs (AMD EPYC)."]}}